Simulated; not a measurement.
{"formula": "Cs2NbI2Cl4", "space_group": "I4/mmm", "property": "effective masses", "method": {"name": "r²SCAN+rVV10 without spin–orbit coupling or phonons, as the bare bands' conductivity masses, averaged over each edge's carriers at 300 K", "program": "The DFT code and BoltzTraP2 26.3.1", "known_error": "We have no test on magnets, whose masses depend strongly on the functional."}, "notes": ["A carrier's mass is the harmonic mean over directions.", "The distance to the next band is the least at one k-point, among the states within 0.1 eV of the edge.", "The masses are averaged over magnetic domains.", "A density-of-states mass is that of one band with both spins which would hold as many carriers.", "Spin–orbit coupling on its heavy atoms can change the masses markedly.", "The moments are held in their order, which a real crystal may have lost at 300 K. Another order, even of nearly the same energy, can halve or double a heavy mass.", "Coordinates of k are in the reciprocal axes of the conventional cell.", "The remaining notes are on the crystal's structure and ground state.", "Without a U, the gap in r²SCAN+rVV10 of a compound with moments on an open d shell can be several times too narrow.", "r²SCAN+rVV10 can choose the wrong magnetic order, or give one to a crystal that really has none."], "caution": "Some of these results are doubtful; see the notes after them.", "values": {"electron_mass_mₑ": 2.4, "electron_masses_by_direction_mₑ": {"in the ab plane": 3.1, "along c": 1.6}, "electron_density_of_states_mass_mₑ": 1.4, "effective_density_of_conduction_states_at_300_K_per_cm3": 4.3e+19, "conduction_bottom_at": "Γ", "distance_to_the_next_conduction_band_of_its_spin_eV": 0.14, "distance_to_the_conduction_bottom_of_the_other_spin_eV": 0.46, "hole_mass_mₑ": 1.6, "hole_masses_by_direction_mₑ": {"in the ab plane": 1.6, "along c": 1.5}, "hole_density_of_states_mass_mₑ": 0.95, "effective_density_of_valence_states_at_300_K_per_cm3": 2.3e+19, "valence_top_at": "zone-boundary point k = (0, 0, 1)", "distance_to_the_next_valence_band_of_its_spin_eV": 1.92, "distance_to_the_valence_top_of_the_other_spin_eV": 1.51}, "structure": {"cell": {"a": 7.764, "c": 10.249}, "sites": [["Cs", "4d", 0, 0.5, 0.25], ["Nb", "2a", 0, 0, 0], ["I", "4e", 0, 0, 0.2755], ["Cl", "8h", 0.2201, 0.2201, 0]], "relaxed_in": "r²SCAN+rVV10", "starting_structure": "a calculated one from the Alexandria database"}, "ground_state": {"method": "r²SCAN+rVV10", "program": "dft", "energy_above_hull_meV_per_atom": 11, "magnetic_order": "ferromagnetic", "kind_of_order_is_decided_in_this_method": false}, "notes_on_the_results": {"notes": ["The gap of these bands, 0.14 eV, is well under HSE06's, 1.16, so their edges may be other states than the real ones, or have other shapes.", "The remaining notes are on the crystal's structure and ground state.", "The magnetic order is undecided, since the lowest states are too close to rank with confidence.", "A distortion to a lower symmetry shifts atoms by up to 0.02 Å, which is averaged out in the structure that is given."]}, "run_times": {"this_property": ["r²SCAN+rVV10 single point with band energies, 5 runs (9 atoms, 5×5×5 k-mesh, spin-polarised): from 11 s (bands at 38 k-points) to 23 s (bands at 320 k-points) on 16 vCPUs, summing to 87 s.", "BoltzTraP2, band interpolation and Boltzmann transport (9 atoms, 4 bands, 330 irreducible k-points): 3 s on 4 vCPUs (AMD EPYC).", "Together these used 23 vCPU-minutes."]}}